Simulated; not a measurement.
{"formula": "MgTaTeO6", "space_group": "P-31c", "property": "electric field gradients and quadrupole couplings", "method": {"name": "r²SCAN", "program": "dft", "known_error": "In our tests on 74 crystals, none a known magnet or with a U, 83 quadrupole couplings lay typically 10% from the measured ones, but small ones can be far off, and in four salts with nearly degenerate d orbitals Fe's Mössbauer splittings were mostly 1.6 to 3 times too large."}, "notes": ["The gradients are for atoms at rest. Vzz is the tensor's principal value of largest size. A coupling is the size of eQVzz/h, for the isotope's tabulated quadrupole moment Q (Stone, IAEA, INDC(NDS)-0833, 2021).", "Spin–orbit coupling is left out, which can move the gradients at and beside Ta and Te. In our tests it moved some heavy elements' by next to nothing, and Bi's in Bi₂Se₃ by over half.", "The gradients are those of the magnetic state, whose order, uneven filling of the orbitals or slight distortion can give a site a gradient or an asymmetry that the structure's symmetry forbids. Where it makes a site's atoms differ, the largest is given. An NQR line leaves out the hyperfine field of that order, which would split it.", "The remaining notes are on the crystal's structure and ground state.", "Without a U, r²SCAN can turn an insulating oxide or halide with moments into a metal.", "r²SCAN can give a metal moments that are too large, or that the real one lacks, and can choose the wrong order."], "caution": "Some of these results are doubtful; see the notes after them.", "values": {"sites": {"Mg": {"Vzz_1e21_V_per_m2": 0.31, "asymmetry": 0.0, "Vzz_axis": "along c", "isotope": "25Mg", "quadrupole_coupling_size_MHz": 1.5, "highest_NQR_line_MHz": 0.451}, "Ta": {"Vzz_1e21_V_per_m2": 20.2, "asymmetry": 0.0, "isotope": "181Ta", "quadrupole_coupling_size_MHz": 1545, "highest_NQR_line_MHz": 331}, "Te": {"Vzz_1e21_V_per_m2": 1.17, "asymmetry": 0.0}, "O": {"Vzz_1e21_V_per_m2": 8.67, "asymmetry": 0.49, "isotope": "17O", "quadrupole_coupling_size_MHz": 5.37, "highest_NQR_line_MHz": 1.54}}}, "structure": {"cell": {"a": 5.275, "c": 8.984}, "sites": [["Mg", "2b", 0, 0, 0], ["Ta", "2c", "1/3", "2/3", 0.25], ["Te", "2d", "2/3", "1/3", 0.25], ["O", "12i", 0.0063, 0.3514, 0.1322]], "relaxed_in": "r²SCAN", "starting_structure": "a calculated one from the Alexandria database"}, "ground_state": {"method": "r²SCAN", "program": "dft", "energy_above_hull_meV_per_atom": 220, "magnetic_order": "ferromagnetic", "kind_of_order_is_decided_in_this_method": false}, "notes_on_the_results": {"notes": ["At Ta, Te and O, a coarser mesh of k-points may change the gradient by up to a quarter, or by 0.04 × 10²¹ V/m² where it is small.", "The remaining notes are on the crystal's structure and ground state.", "The magnetic order is undecided, since a rougher run with opposed spins, which are slight within the atomic spheres, ended near or below parallel spins and wasn't followed up.", "By the formula's charges, its Te has a partly filled s shell, so in the real crystal those ions may split into two valences, and have no moments. In our tests the lowest forms of BaBiO₃, SrBiO₃ and BiO₂ had two Bi sites and no moments."]}, "run_times": {"this_property": ["r²SCAN single point with electric field gradients, 2 runs (18 atoms, spin-polarised): 25 s (600 k-points) and 83 s (1,008 k-points) on 16 vCPUs (Intel Xeon)."]}}